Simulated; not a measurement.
{"formula": "Ni2VGa", "space_group": "Fm-3m", "property": "relaxed structure and ground state", "method": {"name": "r²SCAN-L", "program": "VASP 6.6.1", "in_general": "The crystal is relaxed with density functional theory in VASP, a plane-wave PAW code, using r²SCAN-L, a meta-GGA functional that takes the density's Laplacian in place of the orbitals' kinetic energy, with spin. DFT starts from a learned potential's guess (PET-MAD or PET-OMat) where that lies near the starting structure, and from the starting structure too where the guess goes far. A few collinear magnetic orders are tried wherever a moment survives, and the relaxation keeps the starting symmetry unless such an order lowers it. All this is at 0 K, for perfectly ordered crystals, without zero-point energy, spin–orbit coupling, a Hubbard U or long-range dispersion forces. VASP gives the energies, forces and stresses, and our own optimiser moves the atoms and the cell, with the stress corrected for the finite cutoff. With moments it converges badly in VASP at these settings. In our tests on 16 small magnets a tenth of its runs failed, and only four crystals had a result after four or more hours on 16 CPUs. Four elements that it doesn't take here converged in it to energies that seem too low by over 0.1 eV per atom, and a compound could do the same.", "caveats": ["In our tests this functional took one or more elements, which it isn't run on, to energies that seem too low by over 0.1 eV per atom. A compound could do the same."]}, "structure": {"cell": {"a": 5.77}, "sites": [["Ni", "8c", 0.25, 0.25, 0.25], ["V", "4a", 0, 0, 0], ["Ga", "4b", 0.5, 0.5, 0.5]], "relaxed_in": "r²SCAN-L", "starting_structure": "a measured one from the Crystallography Open Database", "before_relaxation": {"space_group": "Fm-3m", "cell": {"a": 5.806}, "sites": [["Ni", "8c", 0.25, 0.25, 0.25], ["V", "4a", 0, 0, 0], ["Ga", "4b", 0.5, 0.5, 0.5]]}}, "values": {"volume_Å3_per_atom": 12.01, "density_g_per_cm3": 8.23, "formation_energy_eV_per_atom": -0.265, "band_gap_eV": 0.0, "magnetic_order": "none"}, "measured": ["Measured at an unlisted temperature: a = 5.806 Å (Dopovidi Akademii Nauk Ukrains'koi RSR, page 1329, 1962; COD 1522462). The relaxed volume is 1.9% smaller."], "notes_on_the_results": {"notes": ["Relaxed Ni₂VGa: space group Fm-3m, 4 atoms in the primitive cell, 12.01 Å³ per atom, 8.23 g/cm³", "Neighbours: Ni has 4 V at 2.50 Å, 4 Ga at 2.50 Å and 6 Ni at 2.89 Å. V has 8 Ni at 2.50 Å and 6 Ga at 2.89 Å. Ga has 8 Ni at 2.50 Å and 6 V at 2.89 Å.", "Formation energy: −0.265 eV per atom, from ferromagnetic fcc Ni (space group Fm-3m), bcc V (space group Im-3m) and α-Ga (space group Cmce).", "Magnetism: no moments. No lower state came from starting with parallel spins.", "Band gap (r²SCAN-L): none, so it is a metal. The density of states at the Fermi level, averaged over about 0.1 eV, is 0.78 per eV per atom."]}, "run_times": {"this_calculation": ["VASP, r²SCAN-L single point, 3 runs (4 atoms, light settings): from 79 s (5×5×5 k-mesh, spin-polarised) to 2.4 min (8×8×8 k-mesh, spin-polarised) on 4 vCPUs (AMD EPYC), summing to 5.1 min.", "The learned potential PET-OMat, finite-difference Hessian to precondition DFT's relaxation, 2 runs (4 atoms): 8 to 10 s each on 4 vCPUs.", "VASP, r²SCAN-L relaxation (4 atoms, 432 k-points, 3 steps): 4.5 min on 4 vCPUs (AMD EPYC).", "VASP, r²SCAN-L relaxation (4 atoms, 13×13×13 k-mesh, 3 steps): 3.7 min on 16 vCPUs (AMD EPYC).", "VASP, r²SCAN-L single point, with its SCF unconverged, 2 runs (4 atoms, 8×8×8 k-mesh, spin-polarised, light settings): 39 to 40 min each on 4 vCPUs (AMD EPYC).", "VASP, check of an input that wasn't run, unfinished: 5 s on 4 vCPUs (AMD EPYC).", "VASP, r²SCAN-L single point with band energies (4 atoms, 1,024 k-points, bands at 96 k-points): 3.1 min on 4 vCPUs (AMD EPYC).", "Together these used 7.1 vCPU-hours."]}}